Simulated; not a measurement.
{"formula": "ZrTi2Nb", "space_group": "P4/mmm", "property": "magnetic moments under pressure", "method": {"name": "r²SCAN, from cells of slightly less and more volume with the shape and atoms relaxed, at 0 K", "program": "dft", "known_error": "In our tests of r²SCAN on three strongly magnetic metals, the net moment's fall with pressure was within 12% of the measured one in two of them, but three times too small in YFe₂, and in 29 crystals whose d ln m/d ln V was 1 or more, another meta-GGA found no magnetic order in half, and typically differed by a factor of two in the rest."}, "notes": ["The remaining notes are on the crystal's structure and ground state.", "r²SCAN can give a metal moments that are too large, or that the real one lacks, and can choose the wrong order."], "values": {"log_moment_slope_with_log_volume": 1.54, "hydrostatic_bulk_modulus_GPa": 108}, "structure": {"cell": {"a": 3.378, "c": 6.767}, "sites": [["Zr", "1a", 0, 0, 0], ["Ti", "2h", 0.5, 0.5, 0.2787], ["Nb", "1b", 0, 0, 0.5]], "relaxed_in": "r²SCAN", "starting_structure": "a calculated one from the Alexandria database"}, "ground_state": {"method": "r²SCAN", "program": "dft", "energy_above_hull_meV_per_atom": 39, "magnetic_order": "antiferromagnetic"}, "notes_on_the_results": {"notes": ["With 2% less and more volume (steps of 0.02 in ln V), and the shape and atoms relaxed, in the same magnetic order, the pressure changes by +2.21 and −2.09 GPa, which is a bulk modulus of 108 GPa. Each 1% of volume changes a by 0.31% and c by 0.38%.", "The integral of the spin density's size, which is 0.88 μB per atom, changes by −3.22% when squeezed and by +2.92% when stretched, so d ln m/d ln V is 1.54."]}, "run_times": {"this_property": ["r²SCAN relaxation in a fixed cell, 5 runs (8 atoms, 576 k-points, spin-polarised): from 24 s (1 step) to 73 s (3 steps) on 16 vCPUs (Intel Xeon), summing to 3.8 min."]}}